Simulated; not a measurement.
{"formula": "Cu6NbVTe8", "space_group": "P-42m", "property": "point defect", "of": {"defect": "Cu vacancy", "site": ["Cu", "2f", 0.5, 0, 0.5]}, "method": {"name": "HSE06 supercell at one k-point, with the atoms held where r²SCAN+rVV10 left them after a search in PBEsol, and corrected for its size", "program": "VASP 6.6.1, with our DFT code for the band gap and the permittivities, and pydefect 0.10.1 for the correction"}, "notes": ["The remaining notes are on the crystal's structure and ground state.", "r²SCAN+rVV10 puts Cu's and Ag's filled d levels too high, so such a compound's gap is typically 0.6 to 1.1 eV too narrow, and can close."], "caution": "Some of these results are doubtful; see the notes after them.", "values": {"host_band_gap_eV": 1.35, "stable_charges": [0, -1], "transition_levels": [{"charges": "0/-1", "above_valence_band_eV": null, "below_conduction_band_eV": null}]}, "structure": {"cell": {"a": 5.877, "c": 11.739}, "sites": [["Cu", "2e", 0.5, 0, 0], ["Cu", "2f", 0.5, 0, 0.5], ["Cu", "2g", 0, 0, 0.2506], ["Nb", "1a", 0, 0, 0], ["V", "1c", 0, 0, 0.5], ["Te", "4n", 0.252, 0.252, 0.3745], ["Te", "4n", 0.2606, 0.2606, 0.8691]], "relaxed_in": "r²SCAN+rVV10", "starting_structure": "a guess, made by putting other elements into another crystal's structure, and relaxing or resizing it with learned potentials"}, "ground_state": {"method": "r²SCAN+rVV10", "program": "our DFT code", "energy_above_hull_meV_per_atom": 0, "magnetic_order": "none"}, "notes_on_the_results": {"notes": ["Charges from +1 to −1 were calculated, in a supercell of 64 atoms whose images lie 11.8 Å apart. There, at one mean-value k-point, away from Γ, VASP relaxed eight defect structures with PBEsol, and then, with r²SCAN+rVV10, the best at each charge that the defect held. A relaxation stops, often at its first step in the second functional, once it is predicted to gain under 4 meV more in the first or 8 meV in the second, and that gain is counted. One that runs out of steps may have up to 50 meV left. The size correction (after Kumagai and Oba) uses a static permittivity of 10.5 to 10.6 by axis. Of three sites it is on the one that is lowest at a charge of −1, by 0.04 and 0.09 eV in PBEsol. Its other charges were started only there, and on another site its levels may differ.", "VASP then ran HSE06 on three of the defect's structures and on the perfect cell, with the atoms held. Those are the states that were stable in r²SCAN or might become so, and the hybrid hasn't tested any other charge. The valence-band top is the perfect cell's highest level, moved by r²SCAN's step from its k-point to the true top, and the gap of 1.4 eV is HSE06's by our DFT code. These values leave out spin–orbit coupling, which narrows the ground state's gap by 0.08 eV.", "A carrier is widely spread in the hybrid. In so small a cell its exchange with itself and the size correction then make its level too deep, so that isn't settled. In our tests such acceptors came out 0.15 to 0.35 eV deeper than measured.", "As the Fermi level rises through the gap, the defect's charge goes from 0 to −1. (0/−1) isn't settled, and came out 0.15 eV above the valence-band top and 1.20 eV below the conduction-band bottom. No positive state was found to be stable in the gap (though the crossing (+1/0) lies only 0.27 eV inside the valence band).", "Counting from the valence-band top, the study from r²SCAN+rVV10's energies, in the same gap, has (0/−1) shallow, about 0.065 eV from the valence-band top by a hydrogen-like model.", "At a charge of −1, its 4 nearest Te (at first 2.55 Å away) move about 0.15 Å inwards, and its 2 nearest V (at first 2.94 Å away) move about 0.05 Å outwards. At a charge of 0, with one unpaired electron and 32% of the atoms' spin on two V, its 4 nearest Te (at first 2.55 Å away) move about 0.15 Å inwards, and its 2 nearest V (at first 2.94 Å away) move about 0.05 Å outwards.", "At a charge of 0 a carrier has a wide orbital, which in so small a cell gains up to 0.08 eV too much by exchange with itself, so it may be bound that much less."], "on_the_method": {"known_error": "This sort of defect wasn't checked systematically, but donors' levels deeper than 0.1 eV were 0.3 eV from measured ones on average, and anion vacancies' 0.5 eV."}}, "run_times": {"this_property": ["Our DFT code, r²SCAN single point, 2 runs (16 atoms): 22 s (32 k-points) and 39 s (100 k-points) on 4 vCPUs (AMD EPYC).", "Our DFT code, r²SCAN single point with band energies (16 atoms, 64 k-points, bands at 59 k-points): 23 s on 16 vCPUs (AMD EPYC).", "Our DFT code, r²SCAN single point with band energies, 2 runs (16 atoms): 32 s (64 k-points, bands at 13 k-points) and 33 s (75 k-points, bands at 4 k-points) on 4 vCPUs (AMD EPYC).", "Our DFT code, HSE06 single point with band energies (16 atoms, 75 k-points, bands at 5 k-points): 3.9 min on 32 vCPUs (AMD EPYC).", "Our DFT code, r²SCAN DFPT Γ-point phonons, permittivity and Born charges with their ground state (16 atoms, 64 k-points, further k-points of its own for the field's response): 2.1 min on 16 vCPUs (AMD EPYC).", "pydefect, finite-size charge corrections, 11 runs: 2 to 4 s each on 4 vCPUs, summing to 31 s.", "Its runs, timed or not, include those on the perfect crystal, and the semilocal search for the defect's structures."]}}